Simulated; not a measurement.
{"formula": "K5CrCl8", "space_group": "Cmmm", "property": "relaxed structure and formation energy", "method": {"name": "r²SCAN+U+rVV10 (U = 1 eV on Cr)", "program": "dft", "known_error": "On oxides and halides with a U in our tests, it missed measured formation enthalpies by 0.03 eV per atom and volumes by 2% on average. Its competing phases and elements may have used any of our builds. Put on one zero, their energies agreed within 0.13 meV per atom in nine of ten, but about one magnetic run in fifty ended in another state."}, "notes": ["A learned potential took the relaxation's first steps, and DFT finished it. No distortion of lower symmetry was looked for, except any that an order of spins or orbitals brings, so the crystal may be unstable against one.", "The hull is built from a list of measured and predicted phases of these elements, in the same method. Most of those were relaxed by a learned potential and then loosely by DFT, which in a few left the potential's cell as it was.", "The energies of the metals with a U, and of O₂, F₂ and Cl₂, each have a shift that is fitted to measured formation enthalpies.", "A label such as K1 counts that element's sites, in the structure's order.", "The formation energy is relative to bcc K, Cr's fitted energy and Cl₂'s fitted energy.", "Our list of phases has no other structure of this formula, so none was compared.", "In our tests on five chlorides and bromides, the gap in r²SCAN with a U was up to 1.5 eV too narrow.", "r²SCAN+U+rVV10 can choose the wrong magnetic order, or give one to a crystal that really has none."], "caution": "Some of these results are doubtful; see the notes after them.", "structure": {"cell": {"a": 8.728, "b": 12.104, "c": 8.638}, "sites": [["K", "2a", 0, 0, 0], ["K", "8m", 0.25, 0.25, 0.2497], ["Cr", "2d", 0, 0, 0.5], ["Cl", "4i", 0, 0.2513, 0], ["Cl", "4j", 0, 0.1978, 0.5], ["Cl", "8o", 0.1931, 0, 0.3066]], "relaxed_in": "r²SCAN+U+rVV10 (U = 1 eV on Cr)", "before_relaxation": {"source": "a calculated one, made by putting other elements into a structure from the Materials Project or the Crystallography Open Database and relaxing it with the learned potential PET-OMat", "space_group": "Cmmm", "cell": {"a": 8.813, "b": 12.355, "c": 8.895}, "sites": [["K", "2a", 0, 0, 0], ["K", "8m", 0.25, 0.25, 0.2493], ["Cr", "2d", 0, 0, 0.5], ["Cl", "4i", 0, 0.2496, 0], ["Cl", "4j", 0, 0.1942, 0.5], ["Cl", "8o", 0.1911, 0, 0.3107]]}}, "values": {"formation_energy_eV_per_atom": -1.985, "energy_above_hull_meV_per_atom": 51, "band_gap_eV": 3.1, "gap_is_direct": false, "least_direct_gap_eV": 3.14, "density_g_per_cm3": 1.93, "volume_Å3_per_atom": 32.59, "magnetic_order": "ferromagnetic", "kind_of_order_is_decided_in_this_method": false, "net_moment_μB_per_formula_unit": 3.0, "dimensions_of_bonding": 3, "is_polar": false, "nearest_neighbours_Å": {"Cr–Cl": 2.37, "K–Cl": 3.04}, "neighbours": {"K1": "6 Cl (2 at 3.04 and 4 at 3.14 Å)", "K2": "6 Cl (2 at 3.07, 2 at 3.11 and 2 at 3.14 Å) [KCl₆ octahedron, angles 65 to 103°]", "Cr": "6 Cl (4 at 2.37 and 2 at 2.39 Å) [CrCl₆ octahedron]", "Cl1": "5 K (1 at 3.04 and 4 at 3.07 Å)", "Cl2": "1 Cr at 2.39 Å and 4 K at 3.14 Å", "Cl3": "1 Cr at 2.37 Å and 3 K (2 at 3.11 and 1 at 3.14 Å)"}, "lowest_mixture_of_other_formulas": [{"formula": "K3CrCl6", "space_group": "P2_1/c", "share_of_atoms": 0.714, "formation_energy_eV_per_atom": -1.957, "structure_is_by_analogy": true}, {"formula": "KCl", "space_group": "Fm-3m", "share_of_atoms": 0.286, "formation_energy_eV_per_atom": -2.232, "structure_is_from": "the Materials Project"}], "energy_above_that_mixture_meV_per_atom": 51}, "notes_on_the_results": {"notes": ["The relaxed crystal is itself among the listed phases, one built by analogy with a form of Li₅CrCl₈.", "The magnetic order is undecided, since the lowest states are too close to rank with confidence. The spins lie 7.5 Å or more apart and hardly couple, so they would be paramagnetic at all but the lowest temperatures.", "The gap depends on the order: in r²SCAN+U+rVV10 and on the same k-points, another state, with opposed spins and no net moment, has a gap that is 0.06 eV wider.", "Occupations of the d shells' natural orbitals, out of 1 for each spin, with U = 1 eV on Cr: Cr, majority 0.99 × 2, 0.98, 0.37, 0.36 and minority 0.25, 0.24, 0.08 × 2, 0.07.", "The band gap is indirect, from the zone-boundary point k = (0.5, 0.5, 0.5) to the zone-boundary point k = (0, 1, 0). Both edges of the gap belong to the majority spin. The least direct gap within one spin lies at the zone-boundary point k = (0, 1, 0.5). Here k is in the reciprocal axes of the conventional cell."]}, "run_times": {"relaxation_and_ground_state": ["The learned potential PET-OMat, first guess at the structure, which DFT may not use (14 atoms): 17 s on 4 vCPUs (AMD EPYC).", "r²SCAN+U+rVV10 single point, 7 runs (spin-polarised): from 10 s (14 atoms, 32 k-points, light settings) to 29 s (28 atoms, 8 k-points, light settings) on 4 vCPUs, summing to 1.9 min.", "r²SCAN+U+rVV10 single point, 6 runs (spin-polarised): from 7 s (28 atoms, 16 k-points, light settings) to 48 s (28 atoms, 54 k-points) on 16 vCPUs, summing to 1.9 min.", "r²SCAN+U+rVV10 relaxation (14 atoms, 3×3×3 k-mesh, spin-polarised, 5 steps): 18 s on 16 vCPUs (Intel Xeon).", "r²SCAN+U+rVV10 single point (14 atoms, 16 k-points, light settings): 40 s on 4 vCPUs (Intel Xeon).", "r²SCAN+U+rVV10 single point with band energies, 2 runs (14 atoms, 108 k-points, spin-polarised): 16 s (bands at 21 k-points) and 21 s (bands at 33 k-points) on 16 vCPUs (Intel Xeon).", "Together these used 57 vCPU-minutes."]}}